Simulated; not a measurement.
{"material": "amorphous B₄₅Si₃₂Zr₂₃ oxynitride with 20% N", "nominal_atomic_percent": {"B": 17.22, "N": 12.35, "O": 49.39, "Si": 12.24, "Zr": 8.8}, "how_its_cells_were_made": "The learned potential PET-MAD-S 1.6 cooled 6 melts of about 101 atoms (starting temperature 4000 to 4300 K) at 110 to 120 K/ps, with its pressure corrected to DFT's, to 45% of their starting temperature, and then to 300 K in a few ps. VASP, in r²SCAN+rVV10 without spin, then relaxed each glass's atoms and volume at 0 K. Springs kept the hot anions from pairing. So fast a quench leaves more disorder than a real glass has, and the composition may really crystallise or unmix.", "caution": "Some of these results are doubtful; see the notes after them.", "cells": 6, "density": {"method": "The volume that VASP's r²SCAN+rVV10 gave after the learned potential's quench.", "known_error": "It was 4% from the measured density (root mean square) in 45 oxide glasses and dense films.", "g_per_cm3": 3.08}, "thermal_conductivity": {"method": "Calculated by the harmonic theory of Allen and Feldman, in r²SCAN+rVV10 without spin, by our plane-wave PAW DFT code. That relaxed each cell's atoms again at its volume, to 0.003 eV/Å, and found its force constants by perturbation theory, at 500 eV and Γ. They were interpolated to 4×4×4 wavevectors, with the long-ranged forces of the Born charges. A mode's diffusivity sums its couplings to the others by the heat flux, and we gave that sum's delta function a Gaussian's standard deviation of 1.6 to 1.7 meV, which is four spacings of the lower half of the modes. The modes have Bose–Einstein statistics, and the structure is frozen at every temperature. Anharmonicity, the long free paths of sound waves, any electrons' heat and a film's interfaces are left out.", "known_error": "It usually reads low, and it failed its check on films. For about 55 bulk oxide glasses at room temperature, it gave a median 0.8 of the measured value, and 0.65 to 1.1 for eight in ten. About a quarter of those were measured as diffusivities, which we multiplied by our own heat capacities. For 19 oxide and nitride films the median was 0.8 too, but that range was 0.5 to 1.6, and it predicted the changes between one laboratory's films no better than assuming none. In–Zn and In–Ga–Zn oxides read 0.45 to 0.75, and no oxide of Hf or Zr could be checked. Other temperatures are nearly unchecked, and the cold values can be much lower still, as Si₃N₄'s was at 100 K.", "numerical_tests": "In tests on three to fourteen oxide cells each, other k-points, a higher cutoff or HSE06 moved the value at 300 K by under 2%. Twice the atoms moved Al₂O₃'s by 2%, and SiO₂'s by −1 ± 8%. VASP's force constants, with our own sum, agreed within 3% in two cells.", "cautions": ["Some of these results are doubtful; see the notes after them."], "at_300_k_w_per_m_k": 0.719, "its_standard_error_over_the_cells": 0.02, "by_cell_at_300_k_w_per_m_k": {"1": 0.757, "2": 0.722, "3": 0.739, "4": 0.736, "5": 0.65, "6": 0.712}, "thermal_diffusivity_at_300_k_mm2_per_s": 0.368, "by_temperature_w_per_m_k": {"100 K": 0.366, "150 K": 0.499, "200 K": 0.593, "250 K": 0.664, "300 K": 0.719, "400 K": 0.799, "500 K": 0.852, "600 K": 0.888}, "notes_on_the_results": {"cautions": ["In cells 1, 3 and 6, some interpolated modes away from Γ are imaginary, and are left out."]}}, "minimum_thermal_conductivity": {"method": "Cahill and Pohl's formula, for comparison, with the speeds of sound from Voigt's averages of VASP's r²SCAN+rVV10 elastic constants. For those a learned potential proposed how the ions follow a strain.", "known_error": "For about 75 oxides and nitrides, the value at 300 K was a median 1.0 times the measured one, and 0.7 to 1.6 for eight in ten. Such cells' Young's moduli average about a fifth under the measured ones, so the speeds are probably a tenth low.", "longitudinal_and_transverse_speeds_km_per_s": [5.64, 3.07], "at_300_k_w_per_m_k": 1.1, "at_high_temperature_w_per_m_k": 1.2}, "thermodynamics": {"method": "Our harmonic sums over the same r²SCAN+rVV10 modes of our DFT code, at constant volume.", "known_error": "They weren't checked against measurements. They leave out anharmonicity, expansion, the glass transition and the configurational entropy.", "heat_capacity_j_per_g_k": {"100 K": 0.228, "150 K": 0.356, "200 K": 0.465, "250 K": 0.557, "300 K": 0.635, "400 K": 0.755, "500 K": 0.838, "600 K": 0.896}, "vibrational_entropy_at_300_k_j_per_k_and_mole_of_atoms": 13.9, "zero_point_energy_mev_per_atom": 108.0}, "vibrations": {"method": "Our sums over the same harmonic r²SCAN+rVV10 modes and Allen–Feldman diffusivities of our DFT code, with the cells pooled. A participation ratio is 1 where all atoms share a mode's energy equally.", "known_error": "They weren't checked against measurements. In four cells of various glasses, VASP's wavenumbers agreed within about 5 cm⁻¹ (root mean square). So small a cell describes the lowest band poorly, and overstates a localised mode's participation ratio.", "columns": ["per cent of the modes", "their mean diffusivity in mm²/s", "per cent of the conductivity at 300 K", "their mean participation ratio at Γ", "per cent of the infrared intensity at Γ, by the Born charges of every cell"], "by_wavenumber_per_cm": {"0 to 100": [5.4, 0.775, 19.2, 0.29, 0.2], "100 to 200": [12.5, 0.516, 28.8, 0.36, 1.2], "200 to 300": [12.5, 0.382, 19.7, 0.37, 3.0], "300 to 400": [10.8, 0.291, 11.6, 0.38, 4.9], "400 to 500": [9.3, 0.256, 7.6, 0.36, 5.3], "500 to 600": [8.1, 0.203, 4.4, 0.29, 5.9], "600 to 700": [8.2, 0.176, 3.1, 0.24, 6.8], "700 to 800": [6.0, 0.192, 2.0, 0.24, 4.7], "800 to 900": [4.4, 0.165, 1.0, 0.19, 6.1], "900 to 1000": [5.1, 0.17, 0.9, 0.16, 10.7], "1000 to 1100": [5.4, 0.153, 0.6, 0.15, 11.7], "1100 to 1200": [3.8, 0.147, 0.3, 0.13, 9.2], "1200 to 1300": [2.9, 0.173, 0.2, 0.1, 8.8], "1300 to 1400": [3.4, 0.262, 0.3, 0.11, 13.0], "1400 to 1500": [2.0, 0.247, 0.1, 0.09, 6.3], "1500 to 1600": [0.2, 0.131, 0.0, 0.02, 0.7], "1800 to 1900": [0.1, 0.028, 0.0, 0.02, 1.1], "1900 to 2000": [0.2, 0.051, 0.0, 0.02, 0.5]}}, "dielectric_response": {"method": "Perturbation theory in r²SCAN+rVV10 by our DFT code, on a shifted 2×2×2 mesh, with the ions' part from the harmonic modes at Γ. One soft mode can dominate that part in a cell, so these are medians over every cell.", "known_error": "These weren't themselves checked against measurements. In 356 oxide cells both constants were a median 2% above those of a method in VASP, whose static constant erred by about 25% against measured oxides. That one was 1.6 to 1.8 times too high for five of nine films with much La or Zr, and only 0.4 to 0.6 of the four highest measured constants, those of Nb₂O₅, SrTa₂O₆, LaLuO₃ and a bismuth borate.", "electronic_dielectric_constant": 3.14, "static_dielectric_constant": 8.21, "mean_born_charges_e": {"B": 2.26, "N": -2.18, "O": -1.91, "Si": 3.45, "Zr": 4.62}}, "notes_on_the_results": {"caution": ["In these cells, as last relaxed in r²SCAN+rVV10 by our DFT code, boron has only two neighbours within 2 Å at 5 of 104 sites. The learned potential's fast quench often leaves such atoms, which a real glass needn't have. In r²SCAN+rVV10, cells with them typically have a harmonic mode at 1,800 to 2,100 cm⁻¹, which cells without them lack."]}, "run_times": ["r²SCAN+rVV10 relaxation, perturbation theory with a field and Allen–Feldman sums in our DFT code, 6 runs (97 to 102 atoms): 369 to 640 s each on 16 vCPUs (AMD EPYC, Intel Xeon)."]}